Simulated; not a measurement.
{"formula": "NiV2S4", "space_group": "C2/m", "property": "pair of antisites", "of": {"defect": "Ni and V on each other's sites", "charge": 0}, "method": {"name": "r²SCAN supercell, relaxed in a fixed cell", "program": "dft", "known_error": "It wasn't checked against measurement; in our tests larger cells changed it by up to 0.52 eV, and may change it by more where the two atoms aren't neighbours or leave their sites."}, "notes": ["Two nearby atoms of unlike elements, from among Ni and V, were exchanged in a ferrimagnetic supercell of 63 atoms that repeats every 10.3 Å, and all atoms were relaxed in the fixed cell.", "The remaining notes are on the crystal's structure and ground state.", "Without a U, r²SCAN can turn an insulating sulfide or selenide with moments into a metal, as r²SCAN did GaV₄S₈ in our tests, though most such metals had no gap in HSE06 either.", "r²SCAN can give a metal moments that are too large, or that the real one lacks, and can choose the wrong order."], "values": {"energy_to_exchange_two_nearby_atoms_eV": 0.28}, "structure": {"cell": {"a": 12.39, "b": 3.44, "c": 5.863, "beta": 115.76}, "sites": [["Ni", "2a", 0, 0, 0], ["V", "4i", 0.2623, 0, 0.2965], ["S", "4i", 0.1158, 0, 0.4477], ["S", "4i", 0.3655, 0, 0.0216]], "relaxed_in": "r²SCAN", "starting_structure": "a calculated one from the Materials Project"}, "ground_state": {"method": "r²SCAN", "program": "dft", "energy_above_hull_meV_per_atom": 10, "magnetic_order": "ferrimagnetic"}, "notes_on_the_results": {"notes": ["The pair is Ni–V (2.95 Å), whose exchange takes 0.28 eV.", "The mean distance to the atoms that were nearest to each site goes from 2.42 to 2.43 Å with V on Ni's site (6 S) and from 2.42 to 2.41 Å with Ni on V's site (6 S).", "The exchanged atoms' moments: V +1.8 μB, against +1.6 on its own site; Ni +1.2 μB, against −1.2 on its own site. Each is counted in a sphere whose size follows the atom's shortest bond, so part of a change can come from that. It changes the crystal's net moment by +4.00 μB.", "A learned potential (PET-OMat) gave DFT its first guess, and found no other low minimum by pushing the atoms around this pair, leaving aside any in which it goes back."]}, "run_times": {"this_property": ["The learned potential PET-OMat, relaxations of a supercell with an antisite pair (63 atoms, 1 defect position): 29 s on 16 vCPUs (AMD EPYC).", "r²SCAN relaxation in a fixed cell, 3 runs (63 atoms, 16 k-points, spin-polarised): from 62 s (4 steps) to 1.8 min (7 steps) on 16 vCPUs (AMD EPYC), summing to 4.0 min.", "r²SCAN single point, 4 runs (spin-polarised): from 23 s (7 atoms, 1,296 k-points) to 5.7 min (63 atoms, 144 k-points) on 16 vCPUs (AMD EPYC), summing to 8.3 min.", "r²SCAN single point (7 atoms, 144 k-points, spin-polarised): 14 s on 4 vCPUs (AMD EPYC).", "Together these used 3.4 vCPU-hours.", "Its runs, timed or not, include those on the perfect crystal."]}}